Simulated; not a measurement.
{"title": "Co-reactant's ligand exchange, on β-Si₃N₄(0001) with 6.0 NH₂ and 6.0 NH per nm²: first ZrCl₄ binds at N–H and loses Cl as HCl; and in this step NH₃ replaces the grafted group's Cl with NH₂, releasing HCl", "sort": "co-reactant's ligand exchange", "process": "Steps of this sort occur in a co-reactant's half-cycle of atomic layer deposition. These molecules and this surface are one of many combinations that were calculated for comparison, and need not be a working process.", "equation": "N–ZrCl₃* + NH₃ → N–ZrCl₂(NH₂)* + HCl", "notation": "A star marks what is bound to the surface. The atoms before a grafted atom count the surface's hydrogens that its ligands have taken, and it may be bonded to more.", "surface": "β-Si₃N₄(0001) with 6.0 NH₂ and 6.0 NH per nm², carrying the product of N–H* + ZrCl₄ → N–ZrCl₃* + HCl. Its Zr atom is bonded to one N and three NH₂ of the face's own", "molecules": ["ZrCl₄, zirconium tetrachloride", "NH₃, ammonia", "HCl, hydrogen chloride"], "series": [{"series": "on several surfaces: first ZrCl₄ binds at X–H and loses Cl as HCl; and in this step NH₃ replaces the grafted group's Cl with NH₂, releasing HCl", "what_changes": "the surface", "here": "β-Si₃N₄(0001) with 6.0 NH₂ and 6.0 NH per nm²"}, {"series": "on β-Si₃N₄(0001) with 6.0 NH₂ and 6.0 NH per nm²: first MCl₄ binds at N–H and loses Cl as HCl; and in this step NH₃ replaces the grafted group's Cl with NH₂, releasing HCl", "what_changes": "the central atom M", "here": "Zr"}, {"series": "on β-Si₃N₄(0001) with 6.0 NH₂ and 6.0 NH per nm²: first ZrL₄ binds at N–H and loses L as HL; and in this step NH₃ replaces the grafted group's L with NH₂, releasing HL", "what_changes": "the ligand L", "here": "Cl"}, {"series": "on β-Si₃N₄(0001) with 6.0 NH₂ and 6.0 NH per nm²: first ZrCl₄ binds at N–H and loses Cl as HCl; and in this step HY replaces the grafted group's Cl with Y, releasing HCl", "what_changes": "the molecule HY", "here": "NH₃"}, {"series": "on β-Si₃N₄(0001) with 6.0 NH₂ and 6.0 NH per nm²: first ZrCl₄ binds at N–H and loses Cl as HCl; and in this step NH₃ replaces the grafted group's Cl with NH₂, releasing HCl, with or without a helper, whose own adsorption counts in energies from the gas", "what_changes": "the helping molecule", "here": "none"}, {"series": "on β-Si₃N₄(0001) with 6.0 NH₂ and 6.0 NH per nm²: NH₃ replaces one Cl of grafted ZrCl₄ after another", "what_changes": "the number of ligands already replaced", "here": 0}], "method": {"slab": "The slab was cut from the bulk crystal, with five atomic planes. Its lowest layers are held at the bulk's places, and their cut bonds are capped with H. Its top was annealed with the learned potential PET-MAD-S 1.6, and r²SCAN+rVV10 then chose among several forms. The cell has r²SCAN+rVV10's own lattice constants. The crystal's own narrow channels run straight through the slab, to its held back. For this record DFT relaxed all but the 60 held atoms of the slab's 162 (ZrSi₄₅N₆₉H₄₄Cl₃), in a periodic cell of 13.16 by 13.16 Å at 120° (1.50 nm²) that is 25 Å high.", "dft": "Plane-wave PAW DFT in our DFT code, with a cutoff of 510 eV (around which the plane waves fade out), the Γ point alone, Gaussian smearing of 0.01 eV and a dipole correction. Each gas is one molecule in a box, at the same cutoff. Structures were converged on r²SCAN+rVV10's own forces, to 0.03 eV/Å unless a doubt says otherwise, by our optimiser, in which a learned potential only chooses the next point. Each energy is then a single point with a search for lower electronic states, magnetic ones included. The values in HSE06-D3(BJ), rev-vdW-DF2, RPBE and ωB97M-V are such single points on r²SCAN+rVV10's structures, and not those methods' own minima or saddles. RPBE has no dispersion term, so can put a state that dispersion binds, as it does a large adsorbed molecule, far too high.", "search": "Paths were searched with the potential PET-MAD (PET-MAD-S 1.6, learned from r²SCAN without spin), with D3(BJ) added. From 9 choices of reacting atoms it relaxed 320 poses with the bonds half made, tried to climb from 48 of them to saddles, and drove the bonds from 30 other starts, and found 47 paths, repeats included. The choices were of these sorts: at the grafted Zr, with the molecule's hydrogen going straight to the Cl; at the grafted Zr, with the proton brought to an NH bonded to two Si. A second learned potential made 147 further searches for saddles and relaxed 200 poses of the adsorbed gas. The path that is given began as the second potential's proposal. 11 of the lowest paths were then tried in DFT. The record gives one that runs downhill from the gas if there is one, and otherwise the lowest, preferring those without side reactions. Each saddle has a negative curvature in DFT, and was followed down on both sides. A lower path, or another reaction altogether, may exist. Any barrier between the gas and the path's start wasn't searched for in DFT.", "zero_point_terms": "They are harmonic, from the vibrations of 10 atoms at and around the reacting bonds, with all the others held. Each is for r²SCAN+rVV10's own states, and needn't suit a method whose value is between others.", "warnings": "The optimiser's points go through the program's interface for dynamics, which can warn of a trajectory's energy whenever the search jumps to an unrelated structure. A real change of electronic state at a given structure shows against its single point, and is then listed as a doubt."}, "known_errors": ["This sort of step missed our check against measurements. Against 4 measured apparent activation energies, of silanes with silica's OH and of water with Al–CH₃, with zero-point terms added, r²SCAN+rVV10 was off by 0.27 eV on average (31% of their mean size), and too low in 2. On the same structures the error was 0.26 eV (30%) in HSE06-D3(BJ), 0.28 eV (33%) in rev-vdW-DF2, 0.48 eV (56%) in RPBE. Of 5 differences over 0.3 eV between those cases, r²SCAN+rVV10 had the right sign in 3, and was off by 0.45 eV (55%) on average. One reference was measured in supercritical CO₂, and one is our slope through two measured rates. No barrier of a metal precursor, or on a nitride, was checked. As a rough test of energies, one molecule's ligand exchanges in r²SCAN+rVV10 released this share of a whole cycle's measured heat, which includes the film's condensation: 72% for Al₂O₃.", "In 97 random steps of this kind, searched with one potential, a second search with twice the tries found a path more than 0.1 eV lower, or one with no barrier, in 16, where barriers averaged 0.9 eV. Three slower ones hadn't ended, and neither search can find a mechanism that wasn't among its routes.", "On our structures, mostly of non-metals, VASP's single points repeated 133 of r²SCAN+rVV10's barriers to 0.008 eV on average (1% of their mean size), and 159 reaction energies to 0.012 eV (1%). A finer k-mesh moved such values by under 0.01 eV on average (under 1%), and by 0.17 eV at most.", "Energies are electronic ones, extrapolated to no smearing, with no zero-point, thermal or entropy terms and no spin–orbit coupling. They hold for this slab and coverage, and the slab's size wasn't varied for this case."], "doubts": ["Some of these results are doubtful; see the notes after them."], "reacting_bonds": {"site_and_mechanism": "at the grafted Zr, with the proton brought to an NH bonded to two Si (as the search began, since a pair that it drew together doesn't meet on the path)", "bonds_to_form": ["Zr159–N163"], "bonds_to_break": ["N163–H164", "Zr159–Cl161"], "pairs_that_the_search_drew_together": ["H164–Cl161", "H164–N100"]}, "outcome": "Three saddles were found on the path. The path's largest rise is from the path's start to the products apart.", "values": [{"quantity": "barrier", "definition": "The energy of saddle 3 less that of the path's start. It's the path's largest rise from a minimum to a later saddle. In RPBE, another of the path's saddles or minima gives a larger value, which is the one given.", "eV": {"r²SCAN+rVV10": 1.42, "HSE06-D3(BJ)": 1.43, "rev-vdW-DF2": 1.36, "RPBE": 1.52, "ωB97M-V": 1.4}, "agreement": "The slab's 4 methods with dispersion span 0.07 eV, or 5% of r²SCAN+rVV10's value.", "zero_point_term_to_add_eV": {"r²SCAN+rVV10": -0.15}}, {"quantity": "saddle's energy from the gas", "definition": "The energy of saddle 3 less that of the reactants apart. It's negative where the saddle lies below the gas's level. In RPBE, another of the path's saddles or minima gives a larger value, which is the one given.", "eV": {"r²SCAN+rVV10": 0.92, "HSE06-D3(BJ)": 0.93, "rev-vdW-DF2": 0.9, "RPBE": 1.32, "ωB97M-V": 0.9}, "agreement": "The slab's 4 methods with dispersion agree on the sign, and span 0.03 eV, or 3% of r²SCAN+rVV10's value. RPBE, without dispersion, has the same sign as r²SCAN+rVV10.", "zero_point_term_to_add_eV": {"r²SCAN+rVV10": -0.08}}, {"quantity": "reverse barrier, out of an earlier well", "definition": "The energy of saddle 1 less that of intermediate 4. It's the largest such rise on the way back from the path's end. In ωB97M-V, another of the path's saddles or minima gives a larger value, which is the one given. Intermediate 4 comes before the step's own change is complete, and from the path's end back to it the largest rise is only 0.08 eV in r²SCAN+rVV10.", "eV": {"r²SCAN+rVV10": 1.09, "HSE06-D3(BJ)": 1.21, "rev-vdW-DF2": 1.12, "RPBE": 1.19, "ωB97M-V": 1.07}, "agreement": "The slab's 4 methods with dispersion span 0.14 eV, or 13% of r²SCAN+rVV10's value.", "zero_point_term_to_add_eV": {"r²SCAN+rVV10": 0.0}}, {"quantity": "largest rise", "definition": "Each method's own largest rise from one state to a later one, between the reactants and the products, among the states that it calculated. In r²SCAN+rVV10 it's from the path's start to the products apart.", "eV": {"r²SCAN+rVV10": 1.84, "HSE06-D3(BJ)": 1.88, "rev-vdW-DF2": 1.75, "RPBE": 1.52, "ωB97M-V": 1.79}, "agreement": "The slab's 4 methods with dispersion span 0.13 eV, or 7% of r²SCAN+rVV10's value.", "zero_point_term_to_add_eV": {"r²SCAN+rVV10": -0.18}}, {"quantity": "adsorption energy", "definition": "The energy of the path's start less that of the reactants apart. It's negative where the gas binds, before it reacts. Only places near the reacting sites were searched.", "eV": {"r²SCAN+rVV10": -0.5, "HSE06-D3(BJ)": -0.5, "rev-vdW-DF2": -0.47, "RPBE": -0.2, "ωB97M-V": -0.49}, "agreement": "The slab's 4 methods with dispersion agree on the sign, and span 0.03 eV, or 6% of r²SCAN+rVV10's value. RPBE, without dispersion, has the same sign as r²SCAN+rVV10.", "zero_point_term_to_add_eV": {"r²SCAN+rVV10": 0.07}}, {"quantity": "reaction energy", "definition": "The energy of the products apart less that of the reactants apart. It's negative where the step releases energy. The surface after was relaxed from this path's end, and may not be in its lowest form.", "eV": {"r²SCAN+rVV10": 1.34, "HSE06-D3(BJ)": 1.38, "rev-vdW-DF2": 1.28, "RPBE": 1.27, "ωB97M-V": 1.3}, "agreement": "The slab's 4 methods with dispersion agree on the sign, and span 0.10 eV, or 7% of r²SCAN+rVV10's value. RPBE, without dispersion, has the same sign as r²SCAN+rVV10.", "zero_point_term_to_add_eV": {"r²SCAN+rVV10": -0.11}}, {"quantity": "reaction energy to the lowest product found", "definition": "The same equation's energy, to the lowest product of a separate search over sites and conformers, which a learned potential proposed and DFT relaxed. No path to that product was calculated. This case's series take this value. Its route or site, before it relaxed: at the grafted Zr, with the molecule's hydrogen going straight to the Cl. In it Zr159 is bonded to N163, N97, N143, N133, Cl161, Cl162, N151 and Si86; N163 is bonded to H166, H165 and Zr159.", "eV": {"r²SCAN+rVV10": 1.27, "HSE06-D3(BJ)": 1.27, "rev-vdW-DF2": 1.19, "RPBE": 1.21, "ωB97M-V": 1.27}, "agreement": "The slab's 4 methods with dispersion agree on the sign, and span 0.08 eV, or 6% of r²SCAN+rVV10's value. RPBE, without dispersion, has the same sign as r²SCAN+rVV10."}, {"quantity": "reaction energy before anything leaves", "definition": "The energy of the path's end less that of the reactants apart.", "eV": {"r²SCAN+rVV10": 0.84, "HSE06-D3(BJ)": 0.89, "rev-vdW-DF2": 0.82, "RPBE": 1.06, "ωB97M-V": 0.87}, "agreement": "The slab's 4 methods with dispersion agree on the sign, and span 0.07 eV, or 8% of r²SCAN+rVV10's value. RPBE, without dispersion, has the same sign as r²SCAN+rVV10.", "zero_point_term_to_add_eV": {"r²SCAN+rVV10": -0.07}}, {"quantity": "desorption energy of what leaves", "definition": "The energy of the products apart less that of the path's end. It includes the surface's relaxation afterwards, and no barrier to it was searched for.", "eV": {"r²SCAN+rVV10": 0.51, "HSE06-D3(BJ)": 0.49, "rev-vdW-DF2": 0.46, "RPBE": 0.2, "ωB97M-V": 0.43}, "agreement": "The slab's 4 methods with dispersion agree on the sign, and span 0.08 eV, or 16% of r²SCAN+rVV10's value. RPBE, without dispersion, has the same sign as r²SCAN+rVV10.", "zero_point_term_to_add_eV": {"r²SCAN+rVV10": -0.05}}], "rate_constants": {"about": "log₁₀ of rates in s⁻¹ over one saddle at one site, by harmonic transition-state theory. Each takes its method's energies, and r²SCAN+rVV10's quantum vibrations of the atoms that the zero-point terms cover, with those under 50 cm⁻¹ raised to that. The spread is that of the methods with dispersion. It isn't the whole error, since tunnelling, other paths, anharmonic motion and the other atoms' entropy are left out. None is given where a barrier is too low for the theory, or from a molecule that the method binds by under 3kT. They haven't been checked against measurements, and aren't rates of growth or etching.", "tables": [{"of": "From the gas over saddle 3. It's for a free site and an ideal gas at 1 Torr, and holds while adsorbed molecules mostly desorb again. None is given where they would mostly fill the site. In RPBE another saddle or minimum gives a larger rise, so there the step is probably slower. The products lie above this saddle, so the whole step can be far slower.", "rates": [{"celsius": 100, "log10_per_second": {"r²SCAN+rVV10": -8.0, "HSE06-D3(BJ)": -8.2, "rev-vdW-DF2": -7.7, "RPBE": -10.9, "ωB97M-V": -7.8}, "spread_in_decades": 0.5}, {"celsius": 200, "log10_per_second": {"r²SCAN+rVV10": -5.6, "HSE06-D3(BJ)": -5.7, "rev-vdW-DF2": -5.3, "RPBE": -7.8, "ωB97M-V": -5.4}, "spread_in_decades": 0.4}, {"celsius": 300, "log10_per_second": {"r²SCAN+rVV10": -3.9, "HSE06-D3(BJ)": -4.0, "rev-vdW-DF2": -3.7, "RPBE": -5.7, "ωB97M-V": -3.8}, "spread_in_decades": 0.3}, {"celsius": 400, "log10_per_second": {"r²SCAN+rVV10": -2.7, "HSE06-D3(BJ)": -2.8, "rev-vdW-DF2": -2.5, "RPBE": -4.3, "ωB97M-V": -2.6}, "spread_in_decades": 0.3}]}, {"of": "From the path's start over saddle 3. The molecule can desorb instead, so this doesn't rank gases by how readily they react. In RPBE another saddle or minimum gives a larger rise, so there the step is probably slower. The products lie above this saddle, so the whole step can be far slower.", "rates": [{"celsius": 100, "log10_per_second": {"r²SCAN+rVV10": -4.5, "HSE06-D3(BJ)": -4.7, "rev-vdW-DF2": -3.8, "RPBE": -3.4, "ωB97M-V": -4.3}, "spread_in_decades": 0.9}, {"celsius": 200, "log10_per_second": {"r²SCAN+rVV10": -0.9, "HSE06-D3(BJ)": -1.0, "rev-vdW-DF2": -0.3, "RPBE": 0.0, "ωB97M-V": -0.7}, "spread_in_decades": 0.7}, {"celsius": 300, "log10_per_second": {"r²SCAN+rVV10": 1.5, "HSE06-D3(BJ)": 1.4, "rev-vdW-DF2": 2.0, "RPBE": null, "ωB97M-V": 1.7}, "spread_in_decades": 0.6}, {"celsius": 400, "log10_per_second": {"r²SCAN+rVV10": 3.2, "HSE06-D3(BJ)": 3.1, "rev-vdW-DF2": 3.6, "RPBE": null, "ωB97M-V": 3.4}, "spread_in_decades": 0.5}]}, {"of": "Backwards from intermediate 4 over saddle 1. In ωB97M-V another saddle or minimum gives a larger rise, so there the step is probably slower.", "rates": [{"celsius": 100, "log10_per_second": {"r²SCAN+rVV10": -2.2, "HSE06-D3(BJ)": -3.9, "rev-vdW-DF2": -2.6, "RPBE": -3.5, "ωB97M-V": -1.1}, "spread_in_decades": 2.8}, {"celsius": 200, "log10_per_second": {"r²SCAN+rVV10": 0.9, "HSE06-D3(BJ)": -0.4, "rev-vdW-DF2": 0.7, "RPBE": -0.1, "ωB97M-V": 1.8}, "spread_in_decades": 2.2}, {"celsius": 300, "log10_per_second": {"r²SCAN+rVV10": 3.0, "HSE06-D3(BJ)": 1.9, "rev-vdW-DF2": 2.8, "RPBE": 2.2, "ωB97M-V": 3.7}, "spread_in_decades": 1.8}, {"celsius": 400, "log10_per_second": {"r²SCAN+rVV10": 4.4, "HSE06-D3(BJ)": 3.5, "rev-vdW-DF2": 4.2, "RPBE": 3.7, "ωB97M-V": 5.1}, "spread_in_decades": 1.6}]}]}, "notes": ["Where two minima follow each other on the path, the saddle between them wasn't located. They can differ in conformation or in bonding.", "The first search's path had its top at +1.10 eV from the reactants apart in r²SCAN+rVV10, and a saddle at which none of the step's bonds was clearly changing. So the search was repeated from another seed. This record gives the second path. The first's last energy is +1.31 eV."], "states": {"about": "All of these are r²SCAN+rVV10's, unless a key names another method. An atom's number is its place in the cell, and a bonded neighbour is any atom within about 1.3 times the sum of the covalent radii, which at a saddle can be a mere contact. Energies count from the surface before the step, with any arriving gas far away. An imaginary wavenumber is from DFT's curvature along a direction that the optimiser's model gave, so its size is a lower limit. Stiff vibrations are the harmonic ones above 1300 cm⁻¹, of the atoms around the reacting bonds alone. A slab's gap and edges are those of the whole thin slab at its k-points, surface states and underside included, so they aren't the material's own. Where a molecule has no bound empty level, its LUMO is a state of its box. The dipole is the whole cell's, and is positive where its positive end is on top.", "in_order": [{"state": "the surface before the step", "is": "a minimum", "lengths_Å": {"Zr159–Cl161": 2.46}, "stiff_vibrations_per_cm": [3394], "bonded_neighbours_Å": {"N100": "H124 1.02, Si64 1.71, Si88 1.72", "Zr159": "N97 2.11, N143 2.43, N133 2.46, N151 2.53, Cl161 2.46, Cl160 2.52, Cl162 2.54, Si86 2.90", "Cl161": "Zr159 2.46"}, "bader_charges_e": {"N100": -2.02, "Zr159": 2.47, "Cl161": -0.7}, "gap_eV": {"r²SCAN+rVV10": 3.05, "HSE06-D3(BJ)": 4.02}, "band_edges_from_the_vacuum_eV": {"r²SCAN+rVV10": {"highest_filled": -5.92, "lowest_empty": -2.87}, "HSE06-D3(BJ)": {"highest_filled": -6.53, "lowest_empty": -2.51}}, "dipole_e_Å": -0.63}, {"state": "the arriving gas", "is": "a molecule of NH₃", "lengths_Å": {"N163–H164": 1.01}, "stiff_vibrations_per_cm": [1669, 1671, 3472, 3592, 3593], "bonded_neighbours_Å": {"N163": "H165 1.01, H164 1.01, H166 1.01", "H164": "N163 1.01"}, "bader_charges_e": {"N163": -1.05, "H164": 0.35}, "homo_lumo_gap_eV": {"r²SCAN+rVV10": 6.23, "HSE06-D3(BJ)": 6.76}}, {"state": "the path's start", "is": "a minimum", "energy_eV": -0.5, "lengths_Å": {"Zr159–N163": 4.53, "N163–H164": 1.02, "Zr159–Cl161": 2.46, "H164–Cl161": 2.7, "H164–N100": 6.37}, "stiff_vibrations_per_cm": [1660, 1674, 3381, 3434, 3529, 3560], "bonded_neighbours_Å": {"N100": "H124 1.02, Si64 1.71, Si88 1.72", "Zr159": "N97 2.11, N143 2.42, N133 2.45, N151 2.51, Cl161 2.46, Cl162 2.55, Cl160 2.55, Si86 2.90", "Cl161": "Zr159 2.46", "N163": "H165 1.01, H164 1.02, H166 1.02", "H164": "N163 1.02"}, "bader_charges_e": {"N100": -2.02, "Zr159": 2.47, "Cl161": -0.7, "N163": -1.1, "H164": 0.38, "sum over the atoms from the gas": 0.01}, "gap_eV": {"r²SCAN+rVV10": 2.95, "HSE06-D3(BJ)": 3.92}, "dipole_e_Å": -0.4}, {"state": "saddle 1", "is": "a saddle", "energy_eV": 0.81, "lengths_Å": {"Zr159–N163": 2.86, "N163–H164": 1.01, "Zr159–Cl161": 2.55, "H164–Cl161": 2.45, "H164–N100": 4.42}, "angles_deg": {"H164–N163–Zr159": 106, "Cl161–Zr159–N163": 62}, "imaginary_wavenumber_per_cm": 117, "stiff_vibrations_per_cm": [1620, 1656, 3394, 3416, 3530, 3581], "bonded_neighbours_Å": {"N100": "H124 1.02, Si64 1.71, Si88 1.71", "Zr159": "N97 2.24, N151 2.46, N143 2.46, N133 2.53, Cl160 2.49, Cl161 2.55, Cl162 2.60", "Cl161": "Zr159 2.55", "N163": "H164 1.01, H166 1.02, H165 1.02", "H164": "N163 1.01"}, "bader_charges_e": {"N100": -2.02, "Zr159": 2.48, "Cl161": -0.7, "N163": -1.13, "H164": 0.4}, "gap_eV": {"r²SCAN+rVV10": 2.84, "HSE06-D3(BJ)": 3.84}, "dipole_e_Å": -0.67}, {"state": "intermediate 1", "is": "a minimum", "energy_eV": 0.72, "lengths_Å": {"Zr159–N163": 2.4, "N163–H164": 1.03, "Zr159–Cl161": 2.66, "H164–Cl161": 2.93, "H164–N100": 3.41}}, {"state": "intermediate 2", "is": "a minimum", "energy_eV": 0.41, "lengths_Å": {"Zr159–N163": 2.28, "N163–H164": 1.02, "Zr159–Cl161": 2.53, "H164–Cl161": 3.68, "H164–N100": 2.66}, "other_bonds_since_the_reactants": "N143–Zr159 parted"}, {"state": "saddle 2", "is": "a saddle", "energy_eV": 0.8, "lengths_Å": {"Zr159–N163": 2.29, "N163–H164": 1.02, "Zr159–Cl161": 3.4, "H164–Cl161": 3.46, "H164–N100": 2.96}, "angles_deg": {"H164–N163–Zr159": 122, "Cl161–Zr159–N163": 59}, "imaginary_wavenumber_per_cm": 73, "stiff_vibrations_per_cm": [1588, 1653, 2989, 3388, 3430, 3575], "bonded_neighbours_Å": {"N100": "H124 1.02, Si64 1.71, Si88 1.72", "Zr159": "N97 2.26, N151 2.27, N163 2.29, N133 2.40, Cl160 2.44, Cl162 2.44, Si86 2.84", "Cl161": "none", "N163": "H165 1.01, H164 1.02, H166 1.04, Zr159 2.29", "H164": "N163 1.02"}, "bader_charges_e": {"N100": -2.01, "Zr159": 2.48, "Cl161": -0.79, "N163": -1.23, "H164": 0.4}, "gap_eV": {"r²SCAN+rVV10": 2.98, "HSE06-D3(BJ)": 3.89}, "dipole_e_Å": -1.06, "other_bonds_since_the_reactants": "N143–Zr159 parted"}, {"state": "intermediate 3", "is": "a minimum", "energy_eV": -0.28, "lengths_Å": {"Zr159–N163": 2.33, "N163–H164": 1.01, "Zr159–Cl161": 4.54, "H164–Cl161": 3.47, "H164–N100": 5.14}}, {"state": "intermediate 4", "is": "a minimum", "energy_eV": -0.28, "lengths_Å": {"Zr159–N163": 2.33, "N163–H164": 1.05, "Zr159–Cl161": 4.54, "H164–Cl161": 2.01, "H164–N100": 4.11}, "stiff_vibrations_per_cm": [1322, 1616, 1641, 2906, 3476, 3482, 3553], "bonded_neighbours_Å": {"N100": "H124 1.02, Si64 1.71, Si88 1.71", "Zr159": "N97 2.09, N163 2.33, N143 2.34, N133 2.36, N151 2.59, Cl160 2.48, Cl162 2.56, Si86 2.85", "Cl161": "none", "N163": "H165 1.01, H166 1.02, H164 1.05, Zr159 2.33", "H164": "N163 1.05"}, "bader_charges_e": {"N100": -2.02, "Zr159": 2.49, "Cl161": -0.78, "N163": -1.21, "H164": 0.47}, "gap_eV": {"r²SCAN+rVV10": 2.75, "HSE06-D3(BJ)": 3.74}, "dipole_e_Å": -0.58}, {"state": "saddle 3", "is": "a saddle", "energy_eV": 0.92, "lengths_Å": {"Zr159–N163": 2.07, "N163–H164": 2.53, "Zr159–Cl161": 4.52, "H164–Cl161": 1.3, "H164–N100": 4.55}, "angles_deg": {"H164–N163–Zr159": 93, "Cl161–Zr159–N163": 47}, "imaginary_wavenumber_per_cm": 269, "stiff_vibrations_per_cm": [1537, 2713, 3400, 3490, 3577], "bonded_neighbours_Å": {"N100": "H124 1.02, Si64 1.71, Si88 1.72", "Zr159": "N163 2.07, N97 2.15, N143 2.46, N151 2.50, N133 2.54, Cl160 2.52, Cl162 2.59, Si86 2.93", "Cl161": "H164 1.30", "N163": "H165 1.01, H166 1.01, Zr159 2.07", "H164": "Cl161 1.30"}, "bader_charges_e": {"N100": -2.01, "Zr159": 2.5, "Cl161": -0.38, "N163": -1.33, "H164": 0.35}, "gap_eV": {"r²SCAN+rVV10": 3.23, "HSE06-D3(BJ)": 4.23}, "dipole_e_Å": -0.57}, {"state": "the path's end", "is": "a minimum", "energy_eV": 0.84, "lengths_Å": {"Zr159–N163": 2.07, "N163–H164": 3.19, "Zr159–Cl161": 4.5, "H164–Cl161": 1.34, "H164–N100": 5.0}, "stiff_vibrations_per_cm": [1556, 2216, 3376, 3480, 3559], "bonded_neighbours_Å": {"N100": "H124 1.02, Si64 1.71, Si88 1.72", "Zr159": "N163 2.07, N97 2.12, N143 2.40, N151 2.52, N133 2.54, Cl160 2.54, Cl162 2.63, Si86 2.93", "Cl161": "H164 1.34", "N163": "H165 1.01, H166 1.01, Zr159 2.07", "H164": "Cl161 1.34"}, "bader_charges_e": {"N100": -2.02, "Zr159": 2.49, "Cl161": -0.45, "N163": -1.3, "H164": 0.37}, "gap_eV": {"r²SCAN+rVV10": 3.28, "HSE06-D3(BJ)": 4.26}, "dipole_e_Å": -0.55}, {"state": "the surface after the step", "is": "a minimum", "lengths_Å": {"Zr159–N163": 2.08}, "stiff_vibrations_per_cm": [1554, 3369, 3494, 3576], "bonded_neighbours_Å": {"N100": "H124 1.02, Si64 1.72, Si88 1.72", "Zr159": "N163 2.08, N97 2.13, N143 2.43, N151 2.53, N133 2.55, Cl160 2.55, Cl162 2.57, Si86 2.92", "N163": "H165 1.01, H166 1.01, Zr159 2.08"}, "bader_charges_e": {"N100": -2.02, "Zr159": 2.49, "N163": -1.28}, "gap_eV": {"r²SCAN+rVV10": 3.31, "HSE06-D3(BJ)": 4.29}, "band_edges_from_the_vacuum_eV": {"r²SCAN+rVV10": {"highest_filled": -5.63, "lowest_empty": -2.31}, "HSE06-D3(BJ)": {"highest_filled": -6.23, "lowest_empty": -1.94}}, "dipole_e_Å": -0.39}, {"state": "the leaving gas", "is": "a molecule of HCl", "lengths_Å": {"H164–Cl161": 1.28}, "stiff_vibrations_per_cm": [2974], "bonded_neighbours_Å": {"Cl161": "H164 1.28", "H164": "Cl161 1.28"}, "bader_charges_e": {"Cl161": -0.29, "H164": 0.29}, "homo_lumo_gap_eV": {"r²SCAN+rVV10": 7.77, "HSE06-D3(BJ)": 8.29}}]}, "structures": {"about": "Positions in Å of the reacting groups and the atoms that hold them, with the vacuum along +z. The slab is periodic in its plane, so two bonded atoms may be printed a cell apart. The minima and saddles are r²SCAN+rVV10's.", "the path's start": "Si64 5.06 1.59 11.55; Si88 3.89 4.02 13.02; N100 4.55 2.44 12.95; H124 4.07 1.80 13.59; Zr159 6.21 -1.25 15.07; Cl161 4.31 -0.08 16.11; N163 2.48 -2.93 17.01; H164 2.67 -1.94 17.18; H165 1.82 -3.21 17.73; H166 3.36 -3.39 17.23", "saddle 1": "Si64 5.06 1.59 11.54; Si88 3.90 4.03 13.02; N100 4.54 2.44 12.94; H124 4.08 1.81 13.60; Zr159 6.08 -1.01 15.21; Cl161 5.06 0.80 16.68; N163 3.31 -1.25 15.88; H164 2.98 -0.30 16.03; H165 2.54 -1.84 15.58; H166 3.62 -1.58 16.79", "saddle 2": "Si64 5.06 1.58 11.55; Si88 3.90 4.04 13.03; N100 4.53 2.44 12.93; H124 4.00 1.83 13.55; Zr159 6.69 -0.70 15.24; Cl161 5.83 1.96 17.17; N163 4.49 -0.15 15.57; H164 3.91 0.27 14.84; H165 3.99 -0.95 15.93; H166 4.60 0.58 16.31", "saddle 3": "Si64 5.06 1.58 11.55; Si88 3.89 4.03 13.02; N100 4.54 2.44 12.94; H124 4.05 1.82 13.57; Zr159 6.17 -1.16 15.10; Cl161 5.61 2.74 17.31; N163 4.52 -0.20 15.89; H164 5.92 1.49 17.16; H165 4.05 0.65 15.58; H166 4.09 -0.51 16.75", "the path's end": "Si64 5.06 1.58 11.55; Si88 3.90 4.02 13.03; N100 4.55 2.43 12.95; H124 4.08 1.80 13.59; Zr159 6.15 -1.25 15.07; Cl161 6.02 2.59 17.43; N163 4.49 -0.22 15.76; H164 6.69 1.43 17.36; H165 4.55 0.74 16.07; H166 3.75 -0.65 16.31"}, "notes_on_the_results": {"doubts": ["At saddle 3 none of the step's own bonds is clearly forming or breaking: each is either well beyond a bond's length or little changed by the unstable mode, in which H164 moves most. So it's either a very loose saddle or that of another motion on the way, such as a group's turning. Values that rest on it are this path's, and a better path may lie lower."]}, "run_times": ["search for the lowest product with the learned potential PET-MAD and D3(BJ), 2 runs (164 to 166 atoms): 688 to 716 s each on 16 vCPUs (AMD EPYC).", "first guesses at the step's saddles with the learned potential PET-MAD and D3(BJ), 3 runs (164 to 166 atoms): 390 to 674 s each on 16 vCPUs (AMD EPYC, Intel Xeon).", "relaxations with a learned potential, and not DFT, 4 runs (162 to 166 atoms): 30 to 38 s each on one shared H100.", "checks of the proposed structures with the learned potential PET-MAD and D3(BJ), 4 runs (164 to 166 atoms): 49 to 695 s each on 8 vCPUs (AMD EPYC, Intel Xeon).", "r²SCAN+rVV10 relaxation in our DFT code, with the learned potential PET-MAD choosing the steps, 20 runs (159 to 166 atoms): 32 to 173 s each on 16 vCPUs (AMD EPYC, Intel Xeon).", "r²SCAN+rVV10 single point in our DFT code, with a search for lower electronic states, 35 runs (159 to 166 atoms): 38 to 205 s each on 16 vCPUs (AMD EPYC, Intel Xeon).", "r²SCAN+rVV10 relaxation of a molecule in our DFT code, with the learned potential PET-MAD choosing the steps, 4 runs (2 to 5 atoms): 14 to 24 s each on 8 vCPUs (AMD EPYC, Intel Xeon).", "r²SCAN+rVV10 single point of a molecule in our DFT code, with a search for lower electronic states, 4 runs (2 to 5 atoms): 14 to 27 s each on 8 vCPUs (AMD EPYC, Intel Xeon).", "search for the step's paths with the learned potential PET-MAD and D3(BJ), 2 runs (166 atoms): 13,222 to 25,041 s each on 16 vCPUs (AMD EPYC).", "searches for saddles and their ends with a learned potential, and not DFT, 6 runs (166 atoms): 20 to 441 s each on one shared H100.", "turning groups about their bonds, with no energies, 2 runs: 2 to 3 s each on 4 vCPUs (Intel Xeon).", "r²SCAN+rVV10 search for saddles and their ends in our DFT code, with the learned potential PET-MAD choosing the steps, 2 runs (166 atoms): 3,188 to 3,590 s each on 16 vCPUs (AMD EPYC).", "rev-vdW-DF2 single point of a molecule in our DFT code, with a search for lower electronic states, 3 runs (2 to 4 atoms): 11 to 19 s each on 8 vCPUs (AMD EPYC).", "RPBE single point of a molecule in our DFT code, with a search for lower electronic states, 3 runs (2 to 4 atoms): 7 to 12 s each on 8 vCPUs (AMD EPYC, Intel Xeon).", "HSE06-D3(BJ) single point of a molecule in our DFT code, with a search for lower electronic states, 3 runs (2 to 4 atoms): 15 to 18 s each on 8 vCPUs (AMD EPYC).", "ωB97M-V single point of a molecule in our DFT code, with a search for lower electronic states, 3 runs (2 to 4 atoms): 38 to 60 s each on 8 vCPUs (AMD EPYC, Intel Xeon).", "rev-vdW-DF2 single point in our DFT code, with a search for lower electronic states, 4 runs (162 to 166 atoms): 51 to 70 s each on 16 vCPUs (AMD EPYC).", "RPBE single point in our DFT code, with a search for lower electronic states, 4 runs (162 to 166 atoms): 33 to 52 s each on 16 vCPUs (AMD EPYC).", "HSE06-D3(BJ) single point in our DFT code, with a search for lower electronic states (162 atoms): 17 s on one H100.", "ωB97M-V single point in our DFT code, with a search for lower electronic states, 4 runs (162 to 166 atoms): 26 to 30 s each on one H200.", "rev-vdW-DF2 single points on 5 structures in our DFT code, with a search for lower electronic states (166 atoms): 299 s on 16 vCPUs (AMD EPYC).", "RPBE single points on 5 structures in our DFT code, with a search for lower electronic states (166 atoms): 189 s on 16 vCPUs (AMD EPYC).", "HSE06-D3(BJ) single points on 5 structures in our DFT code, with a search for lower electronic states (166 atoms): 61 s on one H100.", "ωB97M-V single points on 5 structures in our DFT code, with a search for lower electronic states (166 atoms): 150 s on one H200.", "r²SCAN+rVV10 force constants by finite differences in our DFT code, 14 runs (162 to 166 atoms): 411 to 1,204 s each on 16 vCPUs (AMD EPYC, Intel Xeon).", "r²SCAN+rVV10 force constants by finite differences in our DFT code, 3 runs (2 to 4 atoms): 32 to 54 s each on 8 vCPUs (AMD EPYC, Intel Xeon).", "HSE06-D3(BJ) single point in our DFT code, with a search for lower electronic states, 3 runs (164 to 166 atoms): 14 to 17 s each on one H200.", "rev-vdW-DF2 single points on 6 structures in our DFT code, with a search for lower electronic states (166 atoms): 558 s on 16 vCPUs (Intel Xeon).", "RPBE single points on 6 structures in our DFT code, with a search for lower electronic states (166 atoms): 276 s on 16 vCPUs (AMD EPYC).", "HSE06-D3(BJ) single points on 6 structures in our DFT code, with a search for lower electronic states (166 atoms): 69 s on one H200.", "ωB97M-V single points on 6 structures in our DFT code, with a search for lower electronic states (166 atoms): 195 s on one H200."]}